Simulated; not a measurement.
{"formula": "CdIn2Te4", "space_group": "I-42m", "property": "band gap", "method": {"name": "HSE06, without phonons or spin–orbit coupling, but for the values that name the coupling", "program": "dft", "known_error": "In our tests on 150 semiconductors to which it gave 1 to 4 eV, HSE06 missed the measured gap by 0.3 eV on average, and was up to about 1 eV too narrow in ionic ones."}, "notes": ["The change that spin–orbit coupling makes to the gap is from HSE06 made self-consistent with it.", "In our tests on 16 gaps under 4 eV, HSE06 with the coupling was 0.2 eV narrower than measured on average, and it can be 1 eV narrower in an ionic crystal."], "structure": {"cell": {"a": 6.234, "c": 12.651}, "sites": [["Cd", "2a", 0, 0, 0], ["In", "4d", 0, 0.5, 0.25], ["Te", "8i", 0.2228, 0.2228, 0.3866]], "relaxed_in": "r²SCAN+rVV10", "starting_structure": "a calculated one from the Alexandria database"}, "values": {"band_gap_eV": 1.35, "gap_type": "direct", "valence_top_at": "Γ", "conduction_bottom_at": "Γ", "least_direct_gap_eV": 1.35, "band_gap_with_spin_orbit_eV": 1.06, "least_direct_gap_with_spin_orbit_eV": 1.06}, "measured": ["Measured on CdIn2Te4 (I-4): band gap 1.15 eV (indirect).", "Measured on CdIn2Te4 (I-4): smallest direct gap 1.25 eV (293 K, unpolarized, optical absorption).", "Measured on CdIn2Te4 (I-4): smallest direct gap 1.25 eV."], "ground_state": {"method": "r²SCAN+rVV10", "program": "dft", "energy_above_hull_meV_per_atom": 0, "band_gap_eV": 1.01, "band_gap_with_spin_orbit_eV": 0.76, "magnetic_order": "none"}, "run_times": {"this_property": ["HSE06 single point with band energies (7 atoms, 75 k-points, bands at 5 k-points): 36 s on 16 vCPUs (Intel Xeon).", "HSE06 single point (7 atoms, 16 k-points): 9 s on 16 vCPUs (Intel Xeon).", "HSE06+SOC single point (7 atoms, 16 k-points): 53 s on 16 vCPUs (Intel Xeon).", "Together these used 26 vCPU-minutes."]}}